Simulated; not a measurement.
{"formula": "BiNpO4(OH)2", "space_group": "P-1", "property": "band gap", "method": {"name": "HSE06, without phonons or spin–orbit coupling, but for the values that name the coupling", "program": "dft", "known_error": "In our three tests on gaps that end in an empty f level, HSE06 without spin–orbit coupling lay 0 to 1.1 eV above the measured optical gap."}, "notes": ["The change that spin–orbit coupling makes to the gap is from HSE06 made self-consistent with it.", "Coordinates of k are in the reciprocal axes of the conventional cell."], "values": {"band_gap_eV": 2.45, "gap_type": "direct", "valence_top_at": "zone-boundary point k = (0.5, 0.5, 0.5)", "conduction_bottom_at": "zone-boundary point k = (0.5, 0.5, 0.5)", "least_direct_gap_eV": 2.45, "band_gap_with_spin_orbit_eV": 2.04, "gap_type_with_spin_orbit": "indirect", "least_direct_gap_with_spin_orbit_eV": 2.08}, "structure": {"cell": {"a": 5.141, "b": 5.314, "c": 5.985, "alpha": 63.56, "beta": 68.2, "gamma": 64.37}, "sites": [["Bi", "1a", 0, 0, 0], ["Np", "1h", 0.5, 0.5, 0.5], ["O", "2i", 0.0842, 0.7395, 0.7409], ["O", "2i", 0.2735, 0.5634, 0.2781], ["O", "2i", 0.4172, 0.1382, 0.7213], ["H", "2i", 0.0988, 0.2624, 0.2697]], "relaxed_in": "r²SCAN", "starting_structure": "a calculated one from the Alexandria database"}, "ground_state": {"method": "r²SCAN", "program": "dft", "energy_above_hull_meV_per_atom": 75, "band_gap_eV": 0.9, "band_gap_with_spin_orbit_eV": 0.73, "magnetic_order": "none"}, "notes_on_the_results": {"notes": ["The conduction bands are as low at the zone-boundary point k = (0.5, 0.5, 0), to within 0.01 eV.", "The coupling changes the ground state's gap by at most a third, and on average narrows its direct gaps by under a third of the least one, so the bands are taken not to be inverted by it."]}, "run_times": {"this_property": ["HSE06 single point with band energies, 2 runs (10 atoms): 49 s (80 k-points, bands at 7 k-points) and 80 s (150 k-points, bands at 9 k-points) on 16 vCPUs.", "HSE06+SOC single point with band energies (10 atoms, 80 k-points, bands at 2 k-points): 7.7 min on 16 vCPUs (Intel Xeon).", "Together these used 2.6 vCPU-hours."]}}